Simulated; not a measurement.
{"formula": "Sr3Pd6Al2", "space_group": "Im-3m", "property": "orbital make-up of the electronic states", "method": {"name": "r²SCAN, with Löwdin's projections of the states", "program": "our DFT code", "known_error": "In our tests on 61 crystals, our DFT code and VASP agreed within 0.05 eV on a centre and 1 point on a share nine times in ten, but another choice of orbitals often changes a share by 10 to 60% of itself, and typically moves a centre by 0.1 eV, or by 0.3 for an early metal's d and 0.7 for a metal's p."}, "notes": ["Our DFT code projects the states on free atoms' orbitals, made orthogonal by Löwdin's method, and our own script averages over energy, so counts and shares are approximate.", "A shell's centre is the mean energy of the middle 80% of its filled states, over all its element's atoms, and its marks are the means around their 10% and 90% points. Its count includes its share of the bonds, so a formally empty shell has one too.", "Energies are from the Fermi level, and states are counted down to −12 eV, or −17 for Al 3p. A shell may have gaps between its marks, so its centre is a mean and needn't be a level. Weight in a distant band can pull a mark far out, and the centre too.", "Densities of states are of both spins, and are converged to about 5%, except beside narrow peaks and in dips. Those at the Fermi level are averaged over about 0.1 eV, so beside a steep edge they take in its tail.", "The rest of the states lies in shells that aren't named, such as most elements' outer s, or in no orbital, as between the atoms. Most metals' empty p shells aren't projected on, so their neighbours' counts and shares take in part of that weight.", "The empty d shell of Sr is projected on for the shares, and not for the counts.", "The d shell of Sr is wide enough to take in part of the neighbours' states, so its weight at the Fermi level can be too high."], "values": {"filled_shells": {"Pd 4d": {"electrons_per_atom": 9.5, "centre_eV": -2.98, "lower_mark_eV": -4.3, "upper_mark_eV": -1.7}, "Al 3p": {"electrons_per_atom": 2.2, "centre_eV": -2.94, "lower_mark_eV": -4.8, "upper_mark_eV": -0.5}}, "states_at_the_fermi_level_per_eV_per_atom": 0.4, "mean_states_per_eV_per_atom_in_ranges_from_the_fermi_level": {"−1.5 to 0 eV": 0.4, "−0.3 to 0 eV": 0.37, "0 to 0.3 eV": 0.4, "0 to 1.5 eV": 0.49}, "shares_at_the_fermi_level_percent": {"Sr 4d": 30, "Pd 4d": 23, "Al 3p": 22, "the rest": 24}, "states_at_the_fermi_level_per_eV_per_atom_of_its_element": {"Sr 4d": 0.44, "Pd 4d": 0.17, "Al 3p": 0.48}}, "structure": {"cell": {"a": 9.738}, "sites": [["Sr", "12e", 0.3023, 0, 0], ["Pd", "24h", 0, 0.3192, 0.3192], ["Al", "8c", 0.25, 0.25, 0.25]], "relaxed_in": "r²SCAN", "starting_structure": "a calculated one from the Alexandria database"}, "ground_state": {"method": "r²SCAN", "program": "our DFT code", "energy_above_hull_meV_per_atom": 44, "magnetic_order": "none"}, "notes_on_the_results": {"notes": ["Within 1.5 eV of the Fermi level the density of states, per eV and atom and averaged over about 0.1 eV, is highest (0.71) at +1.25 eV. Within 1.5 eV of the Fermi level it is lowest (0.25) at −0.35 eV."]}, "run_times": {"this_property": ["Our DFT code, r²SCAN single point with density of states, 2 runs (22 atoms, 5×5×5 k-mesh, 10×10×10 k-mesh for the density of states): 39 to 52 s each on 16 vCPUs (Intel Xeon).", "Of these, the runs added for the analysis of the shells (methods run: r²SCAN) used 10 vCPU-minutes.", "Of these, the runs added for the analysis of the Fermi level (methods run: r²SCAN) used 14 vCPU-minutes.", "A calculation may also rest on runs that weren't added for it."]}}